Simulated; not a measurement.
{"formula": "NaLi2Rh3O6", "space_group": "C2/m", "property": "refractive index and optical absorption", "method": {"name": "r²SCAN by independent particles, moved to HSE06's gap, without excitons, local fields, phonons or spin–orbit coupling", "program": "dft", "known_error": "In our tests on 54 crystals with direct gaps over 1.2 eV, it missed the refractive index measured below the gap by 3% on average, while Abbe numbers were about a quarter too high, and absorption near the edge was often only half the measured."}, "notes": ["If this gap lies between the filled and the empty d levels of Rh, excitations within that shell can absorb light far below it.", "The onsets share the error of HSE06's gap. In our tests on 13 compounds of Ru, Rh or Os without moments, to which it gave under 2.3 eV, HSE06's gap was always wider than the measured one, by 0.35 eV on average.", "Coordinates of k are in the reciprocal axes of the conventional cell.", "The remaining notes are on the crystal's structure and ground state.", "In our tests on compounds of Rh, Ir, Pd, Pt or Au with oxygen or a halogen, the gap in r²SCAN was typically 30 to 50% narrower than HSE06's, which may itself be too wide."], "values": {"refractive_index_at_long_wavelengths": 2.35, "electronic_permittivity": 5.52, "refractive_index_at_589_nm": 2.46, "refractive_index_at_589_nm_by_polarisation": {"at 37° from c": 2.22, "along b": 2.58, "at 48° from a": 2.58}, "birefringence_at_long_wavelengths": 0.309, "birefringence_at_589_nm": 0.359, "abbe_number": 15, "onset_of_direct_absorption_at_1_per_μm_eV": 3.28, "onset_above_band_gap_eV": 0.07, "onset_of_direct_absorption_at_10_per_μm_eV": 3.54, "direct_absorption_at_589_nm_per_μm": 0, "efficiency_of_an_ideal_solar_cell_0.5_μm_thick_by_direct_absorption_percent": 2.3}, "structure": {"cell": {"a": 13.129, "b": 3.072, "c": 6.018, "beta": 101.44}, "sites": [["Na", "2a", 0, 0, 0], ["Li", "4i", 0.3308, 0, 0.6588], ["Rh", "2c", 0, 0, 0.5], ["Rh", "4i", 0.3333, 0, 0.1675], ["O", "4i", 0.1612, 0, 0.5976], ["O", "4i", 0.1758, 0, 0.0682], ["O", "4i", 0.4941, 0, 0.2744]], "relaxed_in": "r²SCAN", "starting_structure": "a calculated one from the Alexandria database"}, "ground_state": {"method": "r²SCAN", "program": "dft", "energy_above_hull_meV_per_atom": 15, "magnetic_order": "none"}, "notes_on_the_results": {"notes": ["Every transition is moved up by 1.51 eV, which makes the least direct gap 3.27 eV, as in HSE06. The band gap in HSE06 is 3.21 eV, and without phonons nothing is absorbed between the two.", "The transition across r²SCAN's least direct gap, at a point near k = (0.14, 0.25, −0.5), is weak: its Kane energy 2|p|²/m is 0.12 eV, as a mean over polarisations. The first transition at that point whose mean Kane energy is 1 eV or more lies 2.91 eV higher.", "The polarisations' onsets lie close together: their spread, from where one reaches 1 per μm to where all do, is 0.06 eV.", "Up to 10 eV, the mean ε₂, smoothed by 0.1 eV, has peaks of 6.2 at 4.3 eV, 6.5 at 6.4 eV and 9.4 at 7.4 eV."]}, "run_times": {"this_property": ["HSE06 single point with band energies (12 atoms, 80 k-points, bands at 7 k-points): 35 s on 16 vCPUs (Intel Xeon).", "r²SCAN single point with independent-particle optics (12 atoms, 162 k-points, 96 bands, k·p interpolation between the k-points): 1.7 min on 4 vCPUs (Intel Xeon).", "r²SCAN single point with independent-particle optics (12 atoms, 162 k-points, 1 k-point for the optics, 32 empty bands): 25 s on 4 vCPUs (Intel Xeon).", "Together these used 18 vCPU-minutes."]}}